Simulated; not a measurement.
{"material": "amorphous SiO₂/largely crystalline HfO₂ with an oxide layer of 75% Nd and 25% Sr", "family": "dipole layers between amorphous silica and largely crystalline hafnia", "design": {"dopant": "Nd", "codopant": "Sr", "share": 25}, "added_cations_1e14_per_cm2": {"Nd": 5.44, "Sr": 1.81}, "method": "Learned potentials made this structure. NEP89 quenched the two films, and PET-MAD relaxed them, and then, with every mass set to 25 u, melted the middle of the stack at 5000 K, held it at 3200 K for 4.5 ps, cooled it to 1400 K in 9 ps and then to 100 K, and relaxed it. r²SCAN in our DFT code at 500 eV (PAW, Γ point, dipole correction) then relaxed it for up to 12 steps, towards 0.12 eV/Å. Atoms tagged 0 stayed where the potentials put them, and those tagged 2 moved as one body. The undoped stacks' and crystalline oxides' values were calculated beforehand in our DFT code, with the same PAW files. A threshold shift is the vacuum step of a blank, which is the same stack with a layer of HfO₂, less this stack's. The learned potential is poor for open 4f shells, so it melted La in place of Nd, and only the DFT relaxation tells the two apart. There Nd is trivalent, with its 4f electrons held in the core, so their levels are left out of the gap.", "check_against_measurements": "This method missed its check: for six elements, differences between mean shifts were 0.32 V off, where 0.25 was allowed and predicting no change gives 0.44. That supports a large change's direction, and not its size. The other quantities are unchecked. No measured shift was compared for Nd. Measured with Sr alone, in other stacks: the most negative of five caps of unknown dose (Kirsch et al., Applied Physics Letters, 2008), whose shifts were 0.25 to 0.6 V in size (Sivasubramani et al., VLSI Symposium 2007).", "limits": "There is no silicon channel, gate metal or fixed charge, and the layer was put at the interface by hand. The potentials have no explicit long-range electrostatics. PET-MAD's energies favour large dipoles more than r²SCAN's do, so it probably exaggerates differences between layers. The slab's free faces can set its gap. The melt's height is fixed by an assumed volume for each oxide, which the added thickness mostly repeats.", "note": "This is one small glass. Its step scatters from glass to glass by 0.6 to 1.2 V, depending on the layer, so only the mean of many is a prediction. A state's shares are as our DFT code divides it among the atoms, and another division would give other shares.", "caution": "Some of these results are doubtful; see the notes after them.", "zero_of_the_shifts": "The blank only adds HfO₂ to HfO₂, which should shift nothing, yet its vacuum step lies 0.26 ± 0.05 V from that of the stack with no layer, for an unknown cause. So the zero of these shifts is unsure by about that much, and those from the blank were mostly more negative than the measured ones.", "threshold_shift_of_all_cells_V": {"mean": -0.916, "standard_error": 0.079, "cells": 127, "mean_from_the_stack_with_no_layer": -0.652}, "r2SCAN": {"vacuum_step_hafnia_less_silica_eV": -1.107, "slab_gap_eV": 4.327, "highest_filled_state_shares": {"Si": 0.0, "O": 0.96, "Hf": 0.04, "Nd": 0.0, "Sr": 0.0}, "lowest_empty_state_shares": {"Si": 0.01, "O": 0.42, "Hf": 0.56, "Nd": 0.02, "Sr": 0.0}, "threshold_shift_V": -0.286, "largest_force_left_eV_per_angstrom": 0.107, "dopants": {"Nd": {"effective_coordination_number": 5.49, "oxygen_bond_angstrom": 2.392, "share_of_its_oxygens_on_Si": 0.48, "share_of_its_oxygens_on_Hf": 0.61}, "Sr": {"effective_coordination_number": 5.61, "oxygen_bond_angstrom": 2.554, "share_of_its_oxygens_on_Si": 0.33, "share_of_its_oxygens_on_Hf": 0.67}}, "Si_O_Si_bridges": 40, "oxygens_on_one_Si": 16, "O_O_bonds": 0}, "structure_from_the_learned_potentials": {"cell_angstrom": [10.5, 10.5, 29.0], "elements": "Si O O O O O O O O O Si Si O Si O O O O O Si O O Si Si Si O O Si O O O O O Si Si Si Si O O O Si O Si O O Si O Si O O O O O O O Si Si O O Si O Si Si O O Si O O O O O Si Hf Hf O Hf Hf O O O Hf O Hf O O O O O O O O O O O Hf Hf O O O O O O O O O O O Hf O O O Hf O Hf Hf O Hf O O Hf O Hf Hf O O Hf O O Hf O O Hf Hf O Hf O O O Hf O Hf O O Hf O Nd Nd Sr Nd O O O Nd Sr O Nd O O O O Nd O O", "tags": "0100100000001111101000011001101000111101010101101010101100100110000111101112121222122222222111221122211212211212121112121222111221112121111212211111111111111111111", "positions_angstrom": [[1.001, 0.464, 6.112], [0.719, 8.995, 9.85], [0.733, 9.462, 5.486], [10.414, 1.648, 5.771], [1.917, 6.46, 10.878], [9.079, 9.995, 8.449], [3.467, 5.588, 7.324], [7.79, 6.24, 5.124], [2.524, 7.428, 5.499], [0.857, 7.606, 7.437], [3.625, 1.691, 6.576], [9.263, 5.832, 5.707], [0.72, 3.738, 10.868], [4.438, 9.627, 11.662], [7.016, 2.051, 12.574], [5.717, 4.849, 11.429], [5.766, 7.206, 9.606], [1.061, 4.887, 7.674], [3.134, 8.896, 12.196], [0.24, 6.236, 8.067], [2.949, 3.075, 7.062], [9.174, 3.035, 7.804], [0.988, 7.881, 5.835], [7.244, 5.129, 11.048], [1.978, 4.797, 10.884], [4.939, 6.402, 5.176], [7.831, 2.153, 5.746], [0.584, 2.114, 11.31], [10.361, 6.534, 9.605], [4.55, 7.909, 7.256], [4.952, 2.028, 9.785], [6.599, 3.22, 7.804], [0.977, 0.293, 7.718], [2.572, 4.368, 7.937], [8.244, 2.648, 11.735], [0.132, 10.309, 9.036], [0.619, 7.552, 10.656], [7.54, 9.078, 10.322], [10.41, 6.859, 5.114], [5.583, 8.4, 11.93], [3.802, 6.824, 6.291], [8.03, 2.421, 10.116], [9.294, 2.764, 6.18], [7.722, 4.84, 9.512], [5.089, 1.95, 5.908], [6.63, 7.858, 10.823], [2.839, 4.292, 9.556], [7.906, 3.385, 8.781], [0.317, 1.078, 10.07], [3.947, 0.714, 7.809], [4.889, 0.43, 12.494], [9.305, 6.053, 7.331], [9.69, 2.073, 12.191], [6.349, 5.993, 7.286], [8.271, 4.282, 12.009], [8.257, 1.861, 15.897], [7.565, 9.588, 8.78], [6.233, 4.165, 5.349], [10.15, 1.852, 19.486], [6.339, 5.727, 5.679], [6.504, 0.295, 8.554], [4.979, 0.632, 9.048], [10.204, 8.417, 16.772], [2.498, 0.951, 5.664], [7.126, 8.416, 7.761], [6.422, 2.822, 6.217], [9.533, 4.225, 5.454], [7.57, 6.702, 11.47], [4.505, 9.93, 10.064], [1.822, 1.804, 12.29], [2.812, 4.551, 12.267], [5.906, 7.376, 7.991], [1.487, 3.055, 19.659], [0.43, 1.503, 17.178], [7.89, 0.513, 15.008], [8.743, 6.996, 23.457], [5.075, 4.272, 19.459], [1.74, 8.251, 21.873], [4.768, 2.387, 18.857], [1.743, 0.276, 22.067], [3.492, 9.663, 22.356], [5.242, 8.251, 21.875], [10.078, 4.921, 16.645], [10.495, 5.847, 23.88], [3.492, 3.04, 23.828], [8.742, 5.524, 22.071], [10.492, 8.286, 23.829], [5.241, 3.0, 21.871], [6.988, 3.039, 23.827], [6.992, 8.289, 23.832], [3.494, 0.6, 23.881], [7.328, 1.639, 19.683], [3.161, 4.18, 20.134], [6.782, 9.599, 20.348], [3.493, 4.412, 22.356], [10.492, 9.661, 22.359], [4.855, 6.321, 19.173], [7.45, 8.115, 14.435], [10.493, 3.038, 23.826], [6.991, 0.599, 23.886], [1.743, 3.001, 21.871], [7.49, 7.245, 19.18], [2.779, 8.296, 18.244], [3.493, 5.849, 23.884], [8.671, 4.602, 18.255], [8.742, 8.251, 21.875], [5.244, 0.275, 22.067], [5.45, 0.745, 19.644], [4.549, 2.54, 14.219], [5.241, 5.526, 22.068], [5.93, 7.574, 17.048], [6.992, 9.662, 22.361], [8.812, 1.201, 17.291], [1.744, 6.996, 23.455], [5.11, 3.949, 15.601], [3.217, 4.319, 15.985], [5.998, 1.099, 14.133], [8.741, 0.275, 22.072], [0.879, 3.524, 17.694], [5.243, 1.746, 23.455], [1.387, 1.288, 15.515], [8.742, 1.747, 23.456], [5.242, 6.996, 23.457], [6.991, 5.85, 23.881], [5.313, 5.567, 14.636], [7.201, 5.998, 17.59], [6.807, 2.596, 15.672], [10.493, 0.599, 23.882], [1.744, 1.748, 23.454], [10.479, 8.368, 15.196], [5.815, 9.953, 18.156], [6.885, 9.094, 15.95], [6.991, 4.412, 22.356], [0.171, 9.357, 20.176], [10.493, 4.412, 22.356], [1.937, 1.222, 18.651], [6.932, 4.35, 20.249], [10.487, 4.341, 20.254], [8.63, 3.179, 19.753], [1.745, 5.526, 22.064], [1.944, 9.724, 19.222], [3.488, 8.29, 23.826], [8.742, 3.001, 21.872], [5.688, 8.141, 19.293], [3.05, 7.568, 14.76], [4.51, 2.845, 11.702], [8.707, 10.244, 19.184], [1.778, 9.617, 14.056], [3.501, 6.751, 16.735], [3.757, 9.993, 20.176], [5.765, 4.594, 17.484], [8.63, 8.759, 17.124], [9.186, 6.846, 13.801], [9.826, 6.841, 19.985], [0.051, 6.918, 17.461], [4.024, 6.679, 12.986], [0.004, 7.772, 12.107], [5.356, 10.087, 15.171], [8.374, 5.833, 15.999], [0.401, 5.163, 14.894], [1.781, 3.289, 14.388], [9.549, 2.888, 15.744], [0.461, 9.755, 17.502]]}, "structure_after_r2SCAN": {"cell_angstrom": [10.5, 10.5, 29.0], "elements": "Si O O O O O O O O O Si Si O Si O O O O O Si O O Si Si Si O O Si O O O O O Si Si Si Si O O O Si O Si O O Si O Si O O O O O O O Si Si O O Si O Si Si O O Si O O O O O Si Hf Hf O Hf Hf O O O Hf O Hf O O O O O O O O O O O Hf Hf O O O O O O O O O O O Hf O O O Hf O Hf Hf O Hf O O Hf O Hf Hf O O Hf O O Hf O O Hf Hf O Hf O O O Hf O Hf O O Hf O Nd Nd Sr Nd O O O Nd Sr O Nd O O O O Nd O O", "tags": "0100100000001111101000011001101000111101010101101010101100100110000111101112121222122222222111221122211212211212121112121222111221112121111212211111111111111111111", "positions_angstrom": [[1.001, 0.464, 6.112], [0.7, 9.009, 9.852], [0.733, 9.462, 5.486], [10.414, 1.648, 5.771], [1.9, 6.439, 10.803], [9.079, 9.995, 8.449], [3.467, 5.588, 7.324], [7.79, 6.24, 5.124], [2.524, 7.428, 5.499], [0.857, 7.606, 7.437], [3.625, 1.691, 6.576], [9.263, 5.832, 5.707], [0.585, 3.797, 10.761], [4.284, 9.52, 11.487], [6.905, 1.932, 12.499], [5.58, 4.794, 11.36], [5.746, 7.17, 9.591], [1.061, 4.887, 7.674], [2.986, 8.756, 11.973], [0.24, 6.236, 8.067], [2.949, 3.075, 7.062], [9.174, 3.035, 7.804], [0.988, 7.881, 5.835], [7.11, 5.079, 11.016], [1.897, 4.781, 10.835], [4.939, 6.402, 5.176], [7.831, 2.153, 5.746], [0.49, 2.172, 11.199], [10.322, 6.552, 9.589], [4.55, 7.909, 7.256], [4.94, 1.984, 9.778], [6.599, 3.22, 7.804], [0.977, 0.293, 7.718], [2.572, 4.368, 7.937], [8.144, 2.596, 11.729], [0.116, 10.308, 9.018], [0.604, 7.553, 10.638], [7.518, 9.047, 10.321], [10.41, 6.859, 5.114], [5.474, 8.364, 11.87], [3.802, 6.824, 6.291], [8.008, 2.41, 10.101], [9.294, 2.764, 6.18], [7.69, 4.833, 9.514], [5.089, 1.95, 5.908], [6.578, 7.845, 10.812], [2.811, 4.244, 9.554], [7.906, 3.385, 8.781], [0.232, 1.106, 10.005], [3.947, 0.714, 7.809], [4.672, 0.389, 12.235], [9.305, 6.053, 7.331], [9.64, 2.098, 12.149], [6.349, 5.993, 7.286], [8.105, 4.238, 12.032], [7.954, 1.524, 15.661], [7.565, 9.588, 8.78], [6.233, 4.165, 5.349], [9.881, 1.366, 19.164], [6.339, 5.727, 5.679], [6.504, 0.295, 8.554], [4.974, 0.601, 9.033], [9.85, 8.02, 16.52], [2.498, 0.951, 5.664], [7.126, 8.416, 7.761], [6.422, 2.822, 6.217], [9.533, 4.225, 5.454], [7.469, 6.643, 11.461], [4.462, 9.809, 9.903], [1.804, 1.884, 12.077], [2.711, 4.512, 12.216], [5.906, 7.376, 7.991], [1.218, 2.59, 19.299], [0.139, 1.076, 16.85], [7.59, 0.174, 14.781], [8.441, 6.468, 23.062], [4.802, 3.934, 19.116], [1.438, 7.722, 21.478], [4.576, 2.033, 18.448], [1.441, -0.253, 21.672], [3.19, 9.134, 21.962], [4.94, 7.722, 21.48], [9.822, 4.478, 16.287], [10.193, 5.318, 23.486], [3.19, 2.511, 23.433], [8.44, 4.995, 21.676], [10.19, 7.758, 23.434], [4.939, 2.472, 21.476], [6.686, 2.51, 23.432], [6.69, 7.76, 23.437], [3.192, 0.071, 23.486], [7.04, 1.176, 19.381], [2.884, 3.685, 19.774], [6.49, 9.135, 19.948], [3.191, 3.883, 21.961], [10.19, 9.133, 21.964], [4.396, 5.962, 18.857], [7.187, 7.716, 14.267], [10.191, 2.51, 23.431], [6.689, 0.071, 23.491], [1.441, 2.473, 21.476], [7.143, 6.746, 18.848], [2.37, 7.919, 17.772], [3.191, 5.32, 23.489], [8.388, 4.222, 17.879], [8.44, 7.722, 21.48], [4.942, -0.253, 21.672], [5.172, 0.351, 19.246], [4.25, 2.299, 14.012], [4.939, 4.997, 21.673], [5.592, 7.21, 16.753], [6.69, 9.133, 21.966], [8.491, 0.897, 17.068], [1.442, 6.467, 23.06], [4.853, 3.651, 15.407], [2.992, 3.995, 15.912], [5.739, 0.854, 13.907], [8.439, -0.254, 21.677], [0.59, 3.082, 17.333], [4.941, 1.218, 23.06], [1.104, 0.931, 15.191], [8.44, 1.218, 23.061], [4.94, 6.468, 23.062], [6.689, 5.321, 23.486], [4.985, 5.294, 14.476], [7.018, 5.69, 17.138], [6.501, 2.257, 15.486], [10.191, 0.07, 23.487], [1.442, 1.22, 23.06], [10.131, 7.995, 14.953], [5.578, 9.604, 17.744], [6.55, 8.796, 15.678], [6.689, 3.884, 21.961], [-0.161, 8.867, 19.806], [10.191, 3.884, 21.961], [1.674, 0.785, 18.296], [6.66, 3.863, 19.879], [10.187, 3.851, 19.869], [8.344, 2.716, 19.334], [1.443, 4.998, 21.67], [1.63, 9.28, 18.866], [3.186, 7.761, 23.432], [8.44, 2.472, 21.478], [5.362, 7.716, 18.916], [2.757, 7.26, 14.474], [4.331, 2.813, 11.635], [8.428, 9.85, 18.88], [1.44, 9.205, 13.815], [3.276, 6.367, 16.404], [3.492, 9.484, 19.758], [5.582, 4.325, 17.212], [8.274, 8.356, 16.897], [8.994, 6.518, 13.562], [9.487, 6.342, 19.628], [-0.332, 6.517, 17.173], [3.915, 6.565, 12.775], [-0.024, 7.711, 12.088], [5.066, 9.771, 14.791], [8.172, 5.398, 15.546], [0.217, 4.766, 14.582], [1.664, 2.966, 14.241], [9.236, 2.517, 15.431], [0.08, 9.388, 17.202]]}, "notes_on_the_results": {"known_limit": "Where our DFT code holds a lanthanide's 4f shell in the core, it uses pslibrary's PAW files with an added f projector. That projector was set by agreement with VASP, so a repeat in VASP isn't wholly independent. "}, "run_times": ["melt and quench of 2 cells with the learned potential PET-MAD, 64 runs (163 atoms): 2,033 to 6,012 s each on 4 vCPUs (AMD EPYC, Intel Xeon).", "r²SCAN relaxation in our DFT code, 127 runs (163 atoms): 137 to 803 s each on 16 vCPUs (AMD EPYC, Intel Xeon).", "HSE06 single point in our DFT code, 4 runs (163 atoms): 498 to 912 s each on 16 vCPUs (AMD EPYC, Intel Xeon)."]}